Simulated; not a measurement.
{"formula": "AlOF", "space_group": "P4_12_12", "property": "effective masses", "method": {"name": "r²SCAN without spin–orbit coupling or phonons, as the bare bands' conductivity masses, averaged over each edge's carriers at 300 K", "program": "The DFT code and BoltzTraP2 26.3.1", "known_error": "In our tests against HSE06 with spin–orbit coupling, r²SCAN's mean masses were 8% off for the electrons of 12 semiconductors and 13% off for the holes of nine, which were mostly too light."}, "notes": ["A carrier's mass is the harmonic mean over directions.", "The distance to the next band is the least at one k-point, among the states within 0.1 eV of the edge.", "The remaining notes are on the crystal's structure and ground state.", "The gap in r²SCAN is typically 20 to 30% too narrow, by our tests."], "caution": "The crystal's structure or ground state is in some doubt; see the notes after the results.", "values": {"electron_mass_mₑ": 0.46, "electron_masses_by_direction_mₑ": {"in the ab plane": 0.47, "along c": 0.43}, "electron_density_of_states_mass_mₑ": 0.46, "effective_density_of_conduction_states_at_300_K_per_cm3": 7.7e+18, "conduction_bottom_at": "Γ", "distance_to_the_next_conduction_band_eV": 4.14, "hole_mass_mₑ": 2.6, "hole_masses_by_direction_mₑ": {"in the ab plane": 1.9, "along c": 7.4}, "hole_density_of_states_mass_mₑ": 2.9, "effective_density_of_valence_states_at_300_K_per_cm3": 1.3e+20, "valence_top_at": "Γ", "distance_to_the_next_valence_band_eV": 0.22}, "structure": {"cell": {"a": 4.78, "c": 5.314}, "sites": [["Al", "4a", 0.0677, 0.0677, 0], ["O", "4a", 0.3295, 0.3295, 0], ["F", "4a", 0.6787, 0.6787, 0]], "relaxed_in": "r²SCAN", "starting_structure": "a calculated one from the Open Quantum Materials Database"}, "ground_state": {"method": "r²SCAN", "program": "dft", "energy_above_hull_meV_per_atom": 61, "magnetic_order": "none"}, "notes_on_the_results": {"notes": ["The remaining notes are on the crystal's structure and ground state.", "Another structure of this formula, one from the Materials Project in space group Pnma, lies 27 meV per atom below the crystal."]}, "run_times": {"this_property": ["r²SCAN single point with band energies, 4 runs (12 atoms, 5×5×5 k-mesh): from 9 s (bands at 19 k-points) to 36 s (bands at 94 k-points) on 4 vCPUs (Intel Xeon), summing to 96 s.", "r²SCAN single point with band energies, 2 runs (12 atoms, 5×5×5 k-mesh, bands at 320 k-points): 8 s each on 16 vCPUs (AMD EPYC).", "BoltzTraP2, band interpolation and Boltzmann transport (12 atoms, 3 bands, 212 irreducible k-points): 10 s on 4 vCPUs (Intel Xeon).", "Together these used 11 vCPU-minutes."]}}